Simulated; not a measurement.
{"formula": "HoMoO4F", "space_group": "P2_1/c", "property": "phonon spectrum", "method": {"name": "harmonic phonons by finite displacements in r²SCAN", "program": "Our DFT code for the forces and phonopy 4.13 for the interpolation, with our own scripts for the force constants and sums", "known_error": "In our tests of r²SCAN on insulators without moments, the highest optical frequency at Γ, without any longitudinal shift, was typically 1.3% from the measured one (91 crystals) and the entropy at 298 K 1.2% (62), with nine in ten within about 6 and 4%, but one soft polar mode was 30% too low."}, "notes": ["The force constants are from frozen waves at 8 distinct wavevectors, on a superlattice that is at least 10 Å across.", "The LO–TO splitting is from Born charges and ε∞ found by perturbation theory in our DFT code with r²SCAN.", "The optical frequencies at Γ are without the shift of the longitudinal modes.", "The sums over the modes are given whether or not the crystal survives to each temperature, and leave out anharmonicity and thermal expansion.", "The sums also lack the part of the 4f electrons that are held in the core.", "An instability between the calculated wavevectors could be missed, as could a weak one to a uniform strain.", "The Debye temperature is that of a Debye spectrum with the same mean frequency, and can lie far from the usual one, which rests on the sound waves.", "The dispersion's lines are in the reciprocal axes of the conventional cell, and run from Γ up to the wave that doubles the primitive cell. A point with * is interpolated, which is least sure for the lowest branches, and can make a real mode imaginary. At ζ = 0 the longitudinal modes have their shift for that direction.", "Wavevectors q are in the reciprocal axes of the conventional cell.", "Our tests of these vibrations against measurement had no crystal with a partly filled 4f shell in the core.", "The remaining notes are on the crystal's structure and ground state.", "Ho is calculated as trivalent, with its 4f electrons held in the core, so their moment and levels are left out. Its PAW file is pslibrary's, regenerated with an added f projector that was set by agreement with VASP.", "The gap in r²SCAN is usually too narrow, but the 4f levels that are left out, above all Pr's and Tb's, can really lie inside a wide gap, and make the real one narrower still."], "structure": {"cell": {"a": 5.178, "b": 12.224, "c": 6.613, "beta": 113.17}, "sites": [["Ho", "4e", 0.1387, 0.0509, 0.3005], ["Mo", "4e", 0.4222, 0.1435, 0.8709], ["O", "4e", 0.1914, 0.0652, 0.9622], ["O", "4e", 0.2613, 0.6536, 0.4051], ["O", "4e", 0.3081, 0.2226, 0.2942], ["O", "4e", 0.4968, 0.0691, 0.6633], ["F", "4e", 0.0436, 0.5985, 0.9623]], "relaxed_in": "r²SCAN", "starting_structure": "a calculated one from the Materials Project"}, "values": {"has_imaginary_modes": false, "highest_frequency_cm-1": 997, "optical_frequencies_at_gamma_cm-1": [49, 58, 84, 94, 99, 104, 105, 110, 112, 117, 123, 126, 127, 137, 144, 147, 150, 154, 160, 163, 163, 166, 168, 171, 179, 198, 198, 208, 211, 211, 221, 232, 236, 245, 245, 246, 247, 284, 290, 290, 296, 296, 315, 320, 320, 322, 330, 342, 350, 353, 364, 367, 378, 379, 385, 390, 398, 426, 426, 427, 427, 436, 440, 473, 477, 731, 732, 766, 773, 773, 814, 818, 823, 866, 869, 919, 946, 952, 959, 960, 996], "highest_longitudinal_frequency_at_gamma_cm-1": 997, "frequencies_at_zone_boundary_cm-1": {"q = (0, 1/2, 0)": [32, 32, 36, 36, 65, 65, 93, 93, 106, 106, 112, 112, 119, 119, 127, 127, 140, 140, 147, 147, 148, 148, 164, 164, 173, 173, 187, 187, 200, 200, 209, 209, 219, 219, 235, 235, 242, 242, 249, 249, 290, 290, 296, 296, 309, 309, 319, 319, 325, 325, 347, 347, 367, 367, 374, 374, 381, 381, 393, 393, 426, 426, 428, 428, 438, 438, 480, 480, 732, 732, 773, 773, 816, 816, 823, 823, 868, 868, 946, 946, 960, 960, 996, 996], "q = (1/2, 1/2, 0)": [63, 63, 82, 82, 83, 83, 93, 93, 103, 103, 106, 106, 117, 117, 134, 134, 143, 143, 150, 150, 161, 161, 173, 173, 181, 181, 189, 189, 196, 196, 208, 208, 229, 229, 235, 235, 242, 242, 262, 262, 280, 280, 284, 284, 299, 299, 306, 306, 334, 334, 348, 348, 357, 357, 371, 371, 385, 385, 390, 390, 428, 428, 436, 436, 447, 447, 461, 461, 745, 745, 752, 752, 809, 809, 842, 842, 877, 877, 927, 927, 961, 961, 976, 976], "q = (0, 1/2, 1/2)": [63, 63, 68, 68, 80, 80, 92, 92, 93, 93, 105, 105, 108, 108, 129, 129, 130, 130, 154, 154, 157, 157, 167, 167, 183, 183, 187, 187, 197, 197, 198, 198, 210, 210, 235, 235, 248, 248, 254, 254, 277, 277, 306, 306, 309, 309, 318, 318, 340, 340, 349, 349, 357, 357, 376, 376, 394, 394, 397, 397, 429, 429, 433, 433, 441, 441, 462, 462, 745, 745, 751, 751, 798, 798, 820, 820, 913, 913, 922, 922, 962, 962, 979, 979], "q = (1/2, 0, 0)": [65, 70, 73, 75, 84, 87, 97, 99, 102, 105, 110, 110, 112, 118, 124, 136, 140, 142, 143, 159, 163, 164, 167, 167, 181, 184, 187, 190, 197, 200, 210, 211, 223, 230, 235, 236, 240, 250, 259, 266, 277, 278, 282, 294, 300, 300, 305, 306, 329, 332, 344, 355, 356, 361, 365, 372, 382, 384, 388, 395, 426, 431, 435, 436, 447, 450, 456, 468, 745, 747, 748, 755, 805, 816, 835, 846, 874, 880, 922, 930, 957, 970, 972, 976], "q = (0, 0, 1/2)": [67, 67, 69, 69, 72, 72, 86, 86, 103, 103, 106, 106, 115, 115, 118, 118, 126, 126, 155, 155, 160, 160, 171, 171, 184, 184, 186, 186, 197, 197, 203, 203, 207, 207, 228, 228, 252, 252, 257, 257, 275, 275, 302, 302, 308, 308, 318, 318, 340, 340, 349, 349, 360, 360, 379, 379, 388, 388, 398, 398, 428, 428, 433, 433, 441, 441, 462, 462, 736, 736, 765, 765, 794, 794, 820, 820, 913, 913, 921, 921, 960, 960, 979, 979], "q = (1/2, 0, 1/2)": [68, 68, 86, 86, 91, 91, 98, 98, 100, 100, 106, 106, 123, 123, 132, 132, 146, 146, 148, 148, 170, 170, 177, 177, 180, 180, 188, 188, 208, 208, 210, 210, 214, 214, 223, 223, 239, 239, 249, 249, 286, 286, 295, 295, 307, 307, 322, 322, 334, 334, 340, 340, 364, 364, 376, 376, 381, 381, 399, 399, 417, 417, 426, 426, 438, 438, 475, 475, 723, 723, 776, 776, 814, 814, 833, 833, 897, 897, 912, 912, 958, 958, 967, 967], "q = (1/2, 1/2, 1/2)": [70, 70, 86, 86, 89, 89, 97, 97, 99, 99, 106, 106, 126, 126, 129, 129, 145, 145, 153, 153, 173, 173, 174, 174, 181, 181, 185, 185, 202, 202, 211, 211, 216, 216, 228, 228, 239, 239, 247, 247, 288, 288, 300, 300, 302, 302, 318, 318, 333, 333, 342, 342, 366, 366, 377, 377, 377, 377, 398, 398, 418, 418, 425, 425, 438, 438, 476, 476, 722, 722, 787, 787, 798, 798, 837, 837, 898, 898, 912, 912, 960, 960, 966, 966]}, "dispersion_cm-1": {"(ζ, 0, 0)": {"ζ = 0": [0, 0, 0, 49, 57, 84, 94, 99, 104, 105, 110, 112, 121, 123, 126, 127, 137, 146, 147, 150, 154, 163, 163, 166, 168, 168, 179, 198, 198, 208, 210, 211, 221, 224, 232, 236, 245, 245, 246, 263, 284, 290, 293, 296, 296, 315, 320, 320, 322, 330, 342, 350, 353, 364, 373, 378, 379, 387, 390, 398, 427, 427, 427, 435, 436, 440, 473, 477, 732, 750, 766, 773, 773, 814, 823, 823, 869, 919, 926, 946, 952, 959, 983, 996], "ζ = 1/4*": [43, 43, 62, 67, 68, 77, 91, 95, 102, 108, 109, 111, 116, 122, 129, 131, 136, 146, 146, 155, 156, 165, 168, 171, 174, 176, 181, 194, 200, 204, 204, 216, 219, 226, 233, 237, 245, 253, 256, 258, 277, 287, 288, 296, 297, 299, 305, 317, 330, 333, 345, 349, 360, 363, 368, 371, 380, 382, 392, 400, 426, 428, 435, 435, 437, 441, 471, 472, 738, 748, 755, 765, 800, 803, 821, 829, 898, 903, 916, 928, 959, 964, 978, 988], "ζ = 1/2": [65, 70, 73, 75, 84, 87, 97, 99, 102, 105, 110, 110, 112, 118, 124, 136, 140, 142, 143, 159, 163, 164, 167, 167, 181, 184, 187, 190, 197, 200, 210, 211, 223, 230, 235, 236, 240, 250, 259, 266, 277, 278, 282, 294, 300, 300, 305, 306, 329, 332, 344, 355, 356, 361, 365, 372, 382, 384, 388, 395, 426, 431, 435, 436, 447, 450, 456, 468, 745, 747, 748, 755, 805, 816, 835, 846, 874, 880, 922, 930, 957, 970, 972, 976]}, "(0, ζ, 0)": {"ζ = 0": [0, 0, 0, 49, 57, 84, 94, 99, 104, 105, 110, 112, 117, 123, 126, 127, 138, 144, 147, 150, 154, 160, 163, 166, 168, 171, 172, 179, 198, 207, 211, 211, 220, 221, 232, 236, 245, 246, 247, 248, 284, 290, 296, 296, 301, 320, 320, 321, 323, 330, 342, 350, 364, 366, 367, 378, 379, 385, 390, 398, 426, 427, 427, 429, 435, 440, 473, 485, 731, 733, 773, 773, 814, 818, 823, 824, 866, 869, 946, 946, 959, 960, 996, 997], "ζ = 1/4*": [16, 19, 34, 44, 51, 84, 95, 95, 101, 106, 110, 113, 116, 122, 126, 129, 138, 143, 146, 149, 150, 153, 165, 165, 168, 175, 179, 185, 196, 207, 209, 211, 220, 220, 232, 236, 243, 244, 248, 249, 286, 292, 294, 299, 299, 318, 319, 321, 323, 328, 344, 349, 365, 367, 369, 378, 379, 384, 391, 396, 426, 427, 427, 429, 436, 439, 475, 484, 731, 732, 773, 773, 815, 817, 823, 824, 867, 869, 946, 946, 959, 960, 996, 996], "ζ = 1/2": [32, 32, 36, 36, 65, 65, 93, 93, 106, 106, 112, 112, 119, 119, 127, 127, 140, 140, 147, 147, 148, 148, 164, 164, 173, 173, 187, 187, 200, 200, 209, 209, 219, 219, 235, 235, 242, 242, 249, 249, 290, 290, 296, 296, 309, 309, 319, 319, 325, 325, 347, 347, 367, 367, 374, 374, 381, 381, 393, 393, 426, 426, 428, 428, 438, 438, 480, 480, 732, 732, 773, 773, 816, 816, 823, 823, 868, 868, 946, 946, 960, 960, 996, 996]}, "(0, 0, ζ)": {"ζ = 0": [0, 0, 0, 49, 57, 84, 94, 99, 104, 105, 110, 112, 121, 123, 126, 127, 137, 147, 148, 150, 154, 163, 163, 166, 168, 168, 179, 194, 198, 198, 208, 211, 211, 221, 236, 243, 245, 245, 246, 255, 285, 290, 293, 296, 296, 315, 320, 320, 330, 341, 342, 350, 353, 364, 369, 378, 379, 385, 390, 398, 427, 427, 427, 435, 438, 440, 477, 480, 732, 765, 766, 773, 773, 814, 823, 825, 869, 911, 919, 946, 952, 959, 977, 996], "ζ = 1/4*": [36, 37, 57, 68, 74, 83, 84, 91, 93, 97, 109, 113, 115, 116, 118, 120, 140, 146, 153, 154, 155, 159, 163, 165, 171, 178, 180, 195, 195, 199, 204, 209, 210, 222, 227, 230, 247, 251, 255, 255, 285, 287, 292, 301, 305, 308, 316, 322, 330, 341, 347, 351, 357, 363, 370, 379, 386, 387, 395, 396, 426, 428, 431, 434, 440, 441, 470, 471, 731, 757, 764, 765, 782, 801, 821, 825, 891, 913, 918, 938, 956, 960, 978, 987], "ζ = 1/2": [67, 67, 69, 69, 72, 72, 86, 86, 103, 103, 106, 106, 115, 115, 118, 118, 126, 126, 155, 155, 160, 160, 171, 171, 184, 184, 186, 186, 197, 197, 203, 203, 207, 207, 228, 228, 252, 252, 257, 257, 275, 275, 302, 302, 308, 308, 318, 318, 340, 340, 349, 349, 360, 360, 379, 379, 388, 388, 398, 398, 428, 428, 433, 433, 441, 441, 462, 462, 736, 736, 765, 765, 794, 794, 820, 820, 913, 913, 921, 921, 960, 960, 979, 979]}}, "density_of_states": {"bin_width_cm-1": 50, "percent_of_modes": [1, 9, 12, 13, 11, 7, 9, 10, 7, 2, 0, 0, 0, 0, 2, 3, 4, 2, 3, 5]}, "mean_frequency_cm-1": 361, "mean_frequency_by_element_cm-1": {"Ho": 134, "Mo": 299, "O": 450, "F": 290}, "debye_temperature_of_the_mean_frequency_K": 692, "widest_gap_cm-1": 237, "branch_groups": [{"branches": 40, "range_cm-1": [0, 266], "kinetic_energy_percent": {"O": 40, "Ho": 29, "Mo": 21, "F": 11}}, {"branches": 20, "range_cm-1": [274, 402], "kinetic_energy_percent": {"O": 62, "F": 30}}, {"branches": 8, "range_cm-1": [415, 485], "kinetic_energy_percent": {"O": 77, "F": 20}}, {"branches": 8, "range_cm-1": [722, 859], "kinetic_energy_percent": {"O": 82, "Mo": 18}}, {"branches": 8, "range_cm-1": [866, 997], "kinetic_energy_percent": {"O": 88, "Mo": 11}}], "zero_point_energy_meV_per_atom": 67.1, "vibrational_free_energy_meV_per_atom": {"50 K": 67, "100 K": 65, "200 K": 54, "298 K": 35, "600 K": -58, "1000 K": -237}, "vibrational_entropy_J_per_K_mol_atoms": {"50 K": 1.7, "100 K": 6.1, "200 K": 14.8, "298 K": 21.8, "600 K": 36.6, "1000 K": 48.6}, "isochoric_heat_capacity_J_per_K_mol_atoms": {"50 K": 3.7, "100 K": 9.2, "200 K": 15.8, "298 K": 19.0, "600 K": 22.9, "1000 K": 24.1}, "isochoric_specific_heat_at_298_K_J_per_g_K": 0.388, "mean_on_site_force_constant_N_per_m": {"Ho": 224, "Mo": 945, "O": 266, "F": 108}, "rms_displacement_along_one_axis_at_298_K_Å": {"Ho": 0.073, "Mo": 0.075, "O": 0.102, "F": 0.106}, "rms_displacement_along_one_axis_at_0_K_Å": {"Ho": 0.031, "Mo": 0.034, "O": 0.061, "F": 0.062}, "rms_displacement_by_axis_at_298_K_Å": {"Ho": {"a": 0.073, "b": 0.077, "c": 0.068}, "Mo": {"a": 0.077, "b": 0.068, "c": 0.074}, "O": {"a": 0.105, "b": 0.102, "c": 0.102}, "F": {"a": 0.107, "b": 0.098, "c": 0.093}}}, "ground_state": {"method": "r²SCAN", "program": "our DFT code", "energy_above_hull_meV_per_atom": 0, "magnetic_order_without_4f_moments": "none"}, "notes_on_the_results": {"notes": ["The zone's boundary is listed only where a wave doubles the cell. The softest mode there has 50% of its kinetic energy on Ho, 27% on Mo and 17% on O, and moves the atoms mostly along c."]}, "run_times": {"this_property": ["Our DFT code, r²SCAN single point (28 atoms, 48 k-points): 35 s on 4 vCPUs (AMD EPYC).", "Our DFT code, r²SCAN single point, 189 runs: from 10 s (28 atoms, 48 k-points) to 44 s (56 atoms, 24 k-points) on 16 vCPUs (AMD EPYC), summing to 89 min.", "Our DFT code, r²SCAN DFPT permittivity and Born charges with their ground state (28 atoms, 24 k-points): 2.9 min on 16 vCPUs (AMD EPYC).", "phonopy, phonon spectrum and thermal properties from given force constants (28 atoms): 8 s on 4 vCPUs (AMD EPYC).", "phonopy, phonon density of states from given force constants (28 atoms): 4 s on 4 vCPUs (AMD EPYC).", "phonopy, phonon dispersion from given force constants (28 atoms): 2 s on 4 vCPUs (AMD EPYC).", "Together these used 24 vCPU-hours."]}}